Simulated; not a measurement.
{"formula": "Cu2CoSnS4", "space_group": "I-42m", "property": "the band gap in LAK, TASK, mTASK or HLE17, semilocal stand-ins for a hybrid", "method": {"name": "a meta-GGA made for gaps, starting from the crystal as relaxed in r²SCAN", "program": "VASP 6.6.1", "settings": {"functional": "HLE17"}, "run_in": "HLE17", "in_general": "Each meta-GGA is self-consistent on the ground state's structure and magnetic order, without spin–orbit coupling. In our tests against measured gaps, mean errors for s–p semiconductors and wide-gap insulators were: TASK +0.1 and −0.5 eV, mTASK +0.4 and +0.5, LAK −0.2 and −2.4, HLE17 −0.3 and −1.7, and r²SCAN −0.6 and −2.5. All were low for oxides with empty d shells, and TASK averaged −0.7 in oxides and fluorides. VASP gives the levels, and our own scripts find the band edges. Any check in GPAW calls Libxc through a wrapper of our own for LAK and HLE17, and makes some of its PAW files afresh.", "caveats": ["HLE17's authors scaled its exchange and correlation empirically, partly to match semiconductors' measured band gaps, and this crystal may have been among those used."]}, "structure": {"cell": {"a": 5.382, "c": 10.712}, "sites": [["Cu", "4d", 0, 0.5, 0.25], ["Co", "2a", 0, 0, 0], ["Sn", "2b", 0, 0, 0.5], ["S", "8i", 0.2369, 0.2369, 0.1315]], "relaxed_in": "r²SCAN", "starting_structure": "a measured one from the Crystallography Open Database"}, "values": {"band_gap_in_HLE17_in_eV": 0.83, "excess_of_the_least_direct_gap_over_the_band_gap_in_HLE17_in_eV": 0.06}, "notes_on_the_results": {"notes": ["Band gap in HLE17, by VASP, on the structure and in the magnetic order that r²SCAN gave: 0.83 eV, indirect. The least direct gap is 0.89 eV. That is in the zone of the magnetic cell, which is twice as large as the crystal's primitive cell and folds its bands.", "Band gap in r²SCAN itself, by our DFT code in the ground state: 0.69 eV, indirect.", "Moments within atomic spheres in HLE17: Co 2.33 μB (r²SCAN has 2.25)."]}, "run_times": {"this_calculation": ["VASP, HLE17 ground state and band-edge search, including its r²SCAN start (16 atoms, 64 k-points, spin-polarised): 63 min on 16 vCPUs (Intel Xeon)."]}}